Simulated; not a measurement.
{"step": "H2* → 2 H*", "face": "Ru(10-15)", "about": "Part of a network of reactions for the thermal atomic layer deposition of Ru on itself. The slab was cut from the crystal at rev-vdW-DF2's lattice (a = 2.711, c = 4.276 Å), and is 7.2 Å thick, with its lowest 50% of atoms held. It has narrow (0001) terraces, between steps of both close-packed sorts. In rev-vdW-DF2's tests of this slab with Cl, CO and an adatom, a finer k-mesh than the energies' moved an energy of adsorption by up to 0.01 eV (0.6%), a wider cell (where the site was the same) by 0.01 eV (0.6%), and more held layers by 0.13 eV (7.0%), where the percentages are of those energies' mean size.", "method": "Plane-wave PAW DFT in our DFT code. rev-vdW-DF2 made the structures and vibrations, from starts that learned potentials proposed, and r²SCAN+rVV10, optB88-vdW and RPBE are single points on those structures. optB88-vdW is close kin to rev-vdW-DF2, so their agreement shows little, and RPBE has no dispersion, so it binds large fragments too weakly. A star marks what is adsorbed. Each fragment is alone in its cell on a clean face, where a film that grows is crowded and rough. Energies are electronic, with no zero-point energy unless they say so. The slab is Ru80, with its lowest 40 atoms held, in a cell of 1.35 nm² by 22.5 Å, with a dipole correction. Its k-mesh is 2×2 shifted for structures and 3×3 for energies, which are extrapolated from a Gaussian smearing of 0.2 eV. Each energy had a search for lower electronic states. rev-vdW-DF2's also tested for a magnet, and the other methods have spin only where it found one. Wavenumbers are with the slab held still, so by the reduced mass the stretch of a bond to one of its atoms is too low, by up to about half where that atom is much the lighter. Reactants and products are each at their lowest found, and apart, from runs that aren't among those timed here. For a metal complex that any cycle doses, a whole silane, H2, O2, O3 and N2O, that is only among the forms in which it lands from the gas. Free molecules and solids were relaxed in rev-vdW-DF2 too, in cells and meshes of their own, and each method has one cutoff for them and the slab. Atoms count as bonded within 1.22 times the sum of their covalent radii plus 0.1 Å, and hollows of different stacking aren't told apart.", "search": "The learned potential PET-MAD began 18 scans and 40 guesses with the bonds half made, and refined the lowest, which it also tried at 24 other places. Another learned potential climbed from 32 copies of the lowest tops. DFT tried 2 of the lowest paths, and a lower one may exist. Moves between sites and conformers are taken to be faster than the step. One calculator jumped between all these structures, which is the likely cause of any warning on its trajectory's energy.", "known_errors": ["Against 15 barriers of small molecules on Ru, Rh, Ir and NiAl, derived from measurements (three are those of functionals that match molecular beams, one of them RPBE), the mean absolute error was 0.41 eV (46% of the mean size) in rev-vdW-DF2, 0.50 (55%) in r²SCAN+rVV10, 0.35 (39%) in optB88-vdW and 0.16 (18%) in RPBE. On average rev-vdW-DF2 put the 7 from the gas 0.56 eV (77%) too low, the 5 splittings on the surface 0.29 eV (31%) too low and the 3 recombinations 0.28 eV (22%) too high. In rev-vdW-DF2, 29 differences between them of over 0.2 eV (0.87 on average) were 58% off, and 86% had the right sign. So rev-vdW-DF2 missed our pass mark (0.2 eV and 25%, with differences under 50% off and 85% right in sign). RPBE met it. Trends between faces are barely tested. No measured case had a halogen, a precursor or a large ligand, or was on Mo or a silicide.", "A random 162 steps were searched again on PET-MAD alone, about three times as hard and from another seed. In rev-vdW-DF2 its top was over 0.1 eV lower (about 14% of a typical barrier) in 24, and that much higher in 11. Only 10 of the lower ones were converged saddles that lead to the products, and those were at most 0.5 eV lower.", "As a test of the program alone, VASP made r²SCAN+rVV10 single points on the same structures for 1099 steps of smaller fragments without spin. Its barriers differed from our DFT code's by a mean 0.004 eV (0.6% of their mean size), and by at most 0.03."], "outcome": "The top is a saddle that was converged on DFT's forces, with a negative curvature along its mode. DFT relaxations from its two sides gave the structures before and after it. Those could stop at 0.05 eV/Å, so either may be a shelf and no true minimum.", "top_above_the_reactants_eV": {"rev-vdW-DF2": 0.11, "r²SCAN+rVV10": 0.07, "optB88-vdW": 0.12, "RPBE": 0.13, "range": "0.06 eV, 56% of their mean size (0.05 eV without RPBE)"}, "top_above_the_free_molecule_eV": {"rev-vdW-DF2": -0.5, "r²SCAN+rVV10": -0.69, "optB88-vdW": -0.42, "RPBE": -0.28, "range": "0.41 eV, 87% of their mean size (0.27 eV without RPBE)", "signs": "agree"}, "reaction_energy_eV": {"rev-vdW-DF2": -0.68, "r²SCAN+rVV10": -0.75, "optB88-vdW": -0.67, "RPBE": -0.64, "range": "0.11 eV, 16% of their mean size (0.08 eV without RPBE)", "signs": "agree"}, "rates": {"about": "By transition-state theory, at kT/h over the highest in free energy of the top and the two sides, with no tunnelling, diffusion or count of equivalent paths. Where two fragments meet, a constant is per site, and is to be multiplied by both coverages. The adsorbate's atoms vibrate harmonically on a rigid slab, with imaginary modes and those under 50 cm⁻¹ raised to that, which understates the entropy of what is loosely bound.", "°C": [200, 300, 400], "forward": {"rev-vdW-DF2_zero_point_change_to_the_top_eV": -0.06, "rev-vdW-DF2_prefactor_over_the_top_at_300_°C_per_s": "7.2e+12", "log10_rate_constant_per_s": {"rev-vdW-DF2": [12.3, 12.5, 12.6], "r²SCAN+rVV10": [12.7, 12.8, 12.8], "optB88-vdW": [12.1, 12.3, 12.4], "RPBE": [12.1, 12.2, 12.4], "range": [0.6, 0.6, 0.4], "range_without_RPBE": [0.6, 0.5, 0.4]}}, "backward": {"rev-vdW-DF2_zero_point_change_to_the_top_eV": -0.05, "rev-vdW-DF2_prefactor_over_the_top_at_300_°C_per_s": "3.7e+13", "log10_rate_constant_per_s": {"rev-vdW-DF2": [5.7, 7.1, 8.2], "r²SCAN+rVV10": [5.3, 6.8, 7.9], "optB88-vdW": [5.5, 7.0, 8.1], "RPBE": [5.8, 7.2, 8.2], "range": [0.5, 0.4, 0.3], "range_without_RPBE": [0.4, 0.3, 0.3]}}, "from_the_gas": {"about": "Of an ideal gas that is trapped at every collision, and then either leaves or takes this step, on 15 sites a nm².", "collisions_per_site_and_s_at_10_Pa": [57000.0, 52000.0, 48000.0], "log10_chance_per_collision": {"rev-vdW-DF2": [0.0, 0.0, 0.0], "r²SCAN+rVV10": [0.0, 0.0, 0.0], "optB88-vdW": [0.0, 0.0, 0.0], "RPBE": [0.0, 0.0, 0.0], "range": [0.0, 0.0, 0.0], "range_without_RPBE": [0.0, 0.0, 0.0]}}}, "in_rev-vdW-DF2": {"apart": {"H2*": "H to 1 Ru (×2)", "H*": "H to 2 Ru"}, "along_the_path": {"before": {"eV_against_the_top_on_the_structures_mesh": -0.06, "parting_H1–H2_Å": 0.89, "bonded": "H to 1 Ru (×2)"}, "top": {"eV_against_the_top_on_the_structures_mesh": 0.0, "parting_H1–H2_Å": 1.23, "bonded": "H to 1 Ru (×2)"}, "after": {"eV_against_the_top_on_the_structures_mesh": -0.64, "parting_H1–H2_Å": 3.54, "bonded": "H to 3 Ru; H to 2 Ru"}}, "at_the_top": {"bonds_to_the_slab_Å": {"H1–Ru(s)": [1.65], "H2–Ru(s)": [1.65]}, "bader_charge_e": -0.16, "bader_charges_e": {"H1": -0.07, "H2": -0.08}, "work_function_eV": {"clean": 4.87, "with_it": 4.89}, "d_band_centre_of_the_bonded_atoms_when_clean_eV": -1.32, "largest_move_of_a_slab_atom_Å": 0.05, "wavenumbers_cm-1": "717i 169 248 269 1869 1909", "structure_Å": "H1 0.00 0.00 1.39; H2 -1.22 -0.08 1.44; Ru(s) -0.68 -0.05 -0.11"}}, "doubts": ["Some of these results are doubtful; see the notes after them."], "notes_on_the_results": {"doubts": ["On PET-MAD the molecule broke as it landed in 29 of 40 tries, so it probably also has a faster way to split than this one."]}, "run_times": ["a search for a fragment's poses with the learned potential PET-MAD (82 atoms): 436 s on 16 vCPUs (Intel Xeon).", "a search for a step's saddles with the learned potential PET-MAD (82 atoms): 1,786 s on 16 vCPUs (AMD EPYC).", "rev-vdW-DF2 search for a saddle and its ends in our DFT code, with the learned potential PET-MAD choosing the steps, 2 runs (82 atoms): 386 to 1,379 s each on 16 vCPUs (Intel Xeon).", "rev-vdW-DF2 relaxation of a slab in our DFT code (80 atoms): 45 s on 16 vCPUs (AMD EPYC).", "rev-vdW-DF2 single point on a slab in our DFT code, with a search for lower electronic states, 3 runs (80 to 82 atoms): 29 to 529 s each on 16 vCPUs (AMD EPYC).", "r²SCAN+rVV10 single point on a slab in our DFT code, with a search for lower electronic states, 2 runs (80 to 82 atoms): 156 to 170 s each on 16 vCPUs (AMD EPYC).", "optB88-vdW single point on a slab in our DFT code, with a search for lower electronic states, 2 runs (80 to 82 atoms): 45 to 54 s each on 16 vCPUs (AMD EPYC).", "RPBE single point on a slab in our DFT code, with a search for lower electronic states, 2 runs (80 to 82 atoms): 37 to 77 s each on 16 vCPUs (AMD EPYC).", "searches for saddles and their ends with a learned potential, and not DFT (82 atoms): 14 s on one shared H100.", "rev-vdW-DF2 force constants of an adsorbate by finite differences in our DFT code (82 atoms): 816 s on 16 vCPUs (Intel Xeon)."]}